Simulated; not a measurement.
{"formula": "Mg2Al4Si5O18", "space_group": "Cccm", "property": "point defect", "of": {"defect": "interstitial H"}, "method": {"name": "HSE06 supercell at one k-point, with the atoms held where r²SCAN left them after a search in PBEsol, and corrected for its size", "program": "VASP 6.6.1, with our DFT code for the band gap and the permittivities, and pydefect 0.10.1 for the correction", "known_error": "Hydrogen's levels were 0.09 eV from measured ones on average in eight semiconductors, though in wide gaps it came out deep where a shallow state is also seen."}, "notes": ["Charges from +1 to −1 were calculated, in a supercell of 116 atoms whose images lie 9.7 Å apart. There, at one mean-value k-point, away from Γ, VASP relaxed ten defect structures with PBEsol, and then, with r²SCAN, the best at each charge that the defect held. A relaxation stops, often at its first step in the second functional, once it is predicted to gain under 4 meV more in the first or 8 meV in the second, and that gain is counted. One that runs out of steps may have up to 50 meV left. The size correction (after Kumagai and Oba) uses a static permittivity of 4.4 to 5.0 by axis.", "Only its likeliest places were calculated, so a lower one may have been missed. Only the nearest neighbours are listed, so longer bonds may be left out.", "The remaining notes are on the crystal's structure and ground state.", "The gap in r²SCAN is typically 20 to 30% too narrow, by our tests."], "caution": "Some of these results are doubtful; see the notes after them.", "values": {"host_band_gap_eV": 6.72, "stable_charges": [1, -1], "transition_levels": [{"charges": "+1/-1", "above_valence_band_eV": 4.77, "below_conduction_band_eV": 1.95}]}, "structure": {"cell": {"a": 9.721, "b": 17.09, "c": 9.37}, "sites": [["Mg", "8h", 0, 0.1624, 0.25], ["Al", "8k", 0.25, 0.25, 0.25], ["Al", "8l", 0.1916, 0.0508, 0], ["Si", "4a", 0, 0, 0.25], ["Si", "8l", 0.0781, 0.3071, 0], ["Si", "8l", 0.2381, 0.6355, 0], ["O", "8l", 0.0797, 0.6648, 0], ["O", "8l", 0.1851, 0.3774, 0], ["O", "8l", 0.2499, 0.5435, 0], ["O", "16m", 0.0836, 0.0625, 0.1511], ["O", "16m", 0.1028, 0.2524, 0.1413], ["O", "16m", 0.189, 0.1737, 0.3584]], "relaxed_in": "r²SCAN", "starting_structure": "a calculated one from the Materials Project"}, "ground_state": {"method": "r²SCAN", "program": "our DFT code", "energy_above_hull_meV_per_atom": 0, "magnetic_order": "none"}, "notes_on_the_results": {"notes": ["VASP then ran HSE06 on three of the defect's structures and on the perfect cell, with the atoms held. Those are the states that were stable in r²SCAN or might become so, and the hybrid hasn't tested any other charge. The valence-band top is the perfect cell's highest level, moved by r²SCAN's step from its k-point to the true top, and the gap of 6.7 eV is HSE06's by our DFT code.", "As the Fermi level rises through the gap, the defect's charge goes from +1 to −1. (+1/−1) lies 4.77 eV above the valence-band top and 1.95 eV below the conduction-band bottom. It takes more than one electron at once (negative U), and there the charge 0 lies 0.25 eV higher.", "Counting from the valence-band top, the study from r²SCAN's energies, in the same gap, has (+1/−1) at 4.66 eV.", "At a charge of +1, it has 1 O at 0.99 Å. At a charge of −1, it has 1 Si at 1.57 Å.", "HSE06 often makes so wide a gap too narrow, by a few tenths of an eV or, in the widest, by over 2 eV, so levels may lie further from one edge or both than is given, and one just inside the true gap may be missed.", "The remaining notes are on the crystal's structure and ground state.", "Learned potentials relaxed some other structures of this formula and put them higher, and DFT didn't calculate them, so one may still be lower."]}, "run_times": {"this_property": ["Our DFT code, r²SCAN single point (58 atoms, 16 k-points): 33 s on 4 vCPUs (AMD EPYC).", "Our DFT code, HSE06 single point with band energies (58 atoms, 8 k-points, bands at 1 k-point): 2.2 min on 32 vCPUs (AMD EPYC).", "Our DFT code, r²SCAN single point with band energies (58 atoms, 3×3×3 k-mesh, bands at 4 k-points): 15 s on 16 vCPUs (AMD EPYC).", "Our DFT code, r²SCAN DFPT Γ-point phonons, permittivity and Born charges with their ground state (58 atoms, 16 k-points, further k-points of its own for the field's response): 4.8 min on 16 vCPUs (AMD EPYC).", "pydefect, finite-size charge corrections, 12 runs: 2 to 3 s each on 4 vCPUs, summing to 35 s.", "Its runs, timed or not, include those on the perfect crystal, and the semilocal search for the defect's structures."]}}